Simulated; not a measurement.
{"series": "dissociative adsorption, as the site changes (reaction: Si₃H₈(g) → SiH(SiH₃)₂* + H*; crystal: Ge; face: (001)-2×1; cover of the other sites: none)", "what_changes": "the site", "about": "These values are gathered from the members' own records, and the series may have further members that aren't given here. A pair of members is compared in the methods that have both. The methods disagree on it if two put it in opposite orders, each by more than any stated margin, and it's otherwise too close to tell if one is within that margin. Signs are counted likewise. A percentage is null where the mean size is within the margin. Agreement between methods doesn't show that they're right.", "quantities": [{"quantity": "the barrier from the lowest earlier minimum on the surface to the saddle, in eV", "methods_and_checks": ["Plane-wave PAW DFT on slabs in the DFT code, with no zero-point terms. A learned potential proposed the structures, r²SCAN+rVV10 converged them, and any other method is a single point on those. This sort of step missed our check against measurements. Against 3 measured activation energies of hydrides' and HCl's sticking on Si(001) and Ge(001), with zero-point terms added and the lowest of our mechanisms for each, r²SCAN+rVV10 was off by 0.33 eV on average (98% of their mean size), and too low in each. On the same structures the error was 0.26 eV (77%) in HSE06-D3(BJ), 0.21 eV (62%) in rev-vdW-DF2, 0.19 eV (57%) in RPBE. An apparent activation energy of sticking is only a rough measure of the saddle's energy from the gas. RPBE has no dispersion term, so can put a state that dispersion binds, as it does a large adsorbed molecule, far too high. The methods' agreement is therefore also counted without it."], "members": [{"member": "at neighbouring atoms of two dimers in one row (bare Ge and bare Ge)", "note": "Its own record lists a doubt.", "r²SCAN+rVV10": 0.57, "HSE06-D3(BJ)": 0.82, "rev-vdW-DF2": 0.6, "RPBE": 0.24}, {"member": "at the two atoms of one dimer (bare Ge and bare Ge)", "r²SCAN+rVV10": 0.47, "HSE06-D3(BJ)": 0.64, "rev-vdW-DF2": 0.55, "RPBE": 0.27}], "agreement": {"margin": 0.03, "all methods but RPBE": {"on_each_member's_sign": {"agree": 2, "disagree": 0}, "on_each_pair's_order": {"agree": 1, "disagree": 0}}, "all methods": {"on_each_member's_sign": {"agree": 2, "disagree": 0}, "on_each_pair's_order": {"agree": 0, "disagree": 0, "too_close_to_tell": 1}}, "HSE06-D3(BJ) against r²SCAN+rVV10": {"on_each_member's_sign": {"agree": 2, "disagree": 0}, "on_each_pair's_order": {"agree": 1, "disagree": 0}, "mean_difference": 0.21, "mean_absolute_difference_as_percent_of_the_mean_size": 40.4, "mean_absolute_difference_in_changes_between_members_as_percent_of_their_mean_size": 80.0}, "rev-vdW-DF2 against r²SCAN+rVV10": {"on_each_member's_sign": {"agree": 2, "disagree": 0}, "on_each_pair's_order": {"agree": 1, "disagree": 0}, "mean_difference": 0.055, "mean_absolute_difference_as_percent_of_the_mean_size": 10.6, "mean_absolute_difference_in_changes_between_members_as_percent_of_their_mean_size": 50.0}, "RPBE against r²SCAN+rVV10": {"on_each_member's_sign": {"agree": 2, "disagree": 0}, "on_each_pair's_order": {"agree": 0, "disagree": 0, "too_close_to_tell": 1}, "mean_difference": -0.265, "mean_absolute_difference_as_percent_of_the_mean_size": 51.0, "mean_absolute_difference_in_changes_between_members_as_percent_of_their_mean_size": 130.0}}}, {"quantity": "the largest rise on the whole way from the reactants to the products, any desorption included, in eV", "methods_and_checks": ["Plane-wave PAW DFT on slabs in the DFT code, with no zero-point terms. A learned potential proposed the structures, r²SCAN+rVV10 converged them, and any other method is a single point on those. This sort of step missed our check against measurements. Against 3 measured activation energies of hydrides' and HCl's sticking on Si(001) and Ge(001), with zero-point terms added and the lowest of our mechanisms for each, r²SCAN+rVV10 was off by 0.33 eV on average (98% of their mean size), and too low in each. On the same structures the error was 0.26 eV (77%) in HSE06-D3(BJ), 0.21 eV (62%) in rev-vdW-DF2, 0.19 eV (57%) in RPBE. An apparent activation energy of sticking is only a rough measure of the saddle's energy from the gas. RPBE has no dispersion term, so can put a state that dispersion binds, as it does a large adsorbed molecule, far too high. The methods' agreement is therefore also counted without it."], "members": [{"member": "at neighbouring atoms of two dimers in one row (bare Ge and bare Ge)", "note": "Its own record lists a doubt.", "r²SCAN+rVV10": 0.57, "HSE06-D3(BJ)": 0.82, "rev-vdW-DF2": 0.6, "RPBE": 0.73}, {"member": "at the two atoms of one dimer (bare Ge and bare Ge)", "r²SCAN+rVV10": 0.47, "HSE06-D3(BJ)": 0.64, "rev-vdW-DF2": 0.55, "RPBE": 0.75}], "agreement": {"margin": 0.03, "all methods but RPBE": {"on_each_member's_sign": {"agree": 2, "disagree": 0}, "on_each_pair's_order": {"agree": 1, "disagree": 0}}, "all methods": {"on_each_member's_sign": {"agree": 2, "disagree": 0}, "on_each_pair's_order": {"agree": 0, "disagree": 0, "too_close_to_tell": 1}}, "HSE06-D3(BJ) against r²SCAN+rVV10": {"on_each_member's_sign": {"agree": 2, "disagree": 0}, "on_each_pair's_order": {"agree": 1, "disagree": 0}, "mean_difference": 0.21, "mean_absolute_difference_as_percent_of_the_mean_size": 40.4, "mean_absolute_difference_in_changes_between_members_as_percent_of_their_mean_size": 80.0}, "rev-vdW-DF2 against r²SCAN+rVV10": {"on_each_member's_sign": {"agree": 2, "disagree": 0}, "on_each_pair's_order": {"agree": 1, "disagree": 0}, "mean_difference": 0.055, "mean_absolute_difference_as_percent_of_the_mean_size": 10.6, "mean_absolute_difference_in_changes_between_members_as_percent_of_their_mean_size": 50.0}, "RPBE against r²SCAN+rVV10": {"on_each_member's_sign": {"agree": 2, "disagree": 0}, "on_each_pair's_order": {"agree": 0, "disagree": 0, "too_close_to_tell": 1}, "mean_difference": 0.22, "mean_absolute_difference_as_percent_of_the_mean_size": 42.3, "mean_absolute_difference_in_changes_between_members_as_percent_of_their_mean_size": 120.0}}}, {"quantity": "the saddle's energy from the gas, in eV", "methods_and_checks": ["Plane-wave PAW DFT on slabs in the DFT code, with no zero-point terms. A learned potential proposed the structures, r²SCAN+rVV10 converged them, and any other method is a single point on those. This sort of step missed our check against measurements. Against 3 measured activation energies of hydrides' and HCl's sticking on Si(001) and Ge(001), with zero-point terms added and the lowest of our mechanisms for each, r²SCAN+rVV10 was off by 0.33 eV on average (98% of their mean size), and too low in each. On the same structures the error was 0.26 eV (77%) in HSE06-D3(BJ), 0.21 eV (62%) in rev-vdW-DF2, 0.19 eV (57%) in RPBE. An apparent activation energy of sticking is only a rough measure of the saddle's energy from the gas. RPBE has no dispersion term, so can put a state that dispersion binds, as it does a large adsorbed molecule, far too high. The methods' agreement is therefore also counted without it."], "members": [{"member": "at neighbouring atoms of two dimers in one row (bare Ge and bare Ge)", "note": "Its own record lists a doubt.", "r²SCAN+rVV10": -0.19, "HSE06-D3(BJ)": -0.25, "rev-vdW-DF2": -0.03, "RPBE": 0.73}, {"member": "at the two atoms of one dimer (bare Ge and bare Ge)", "r²SCAN+rVV10": -0.28, "HSE06-D3(BJ)": -0.42, "rev-vdW-DF2": -0.09, "RPBE": 0.75}], "agreement": {"margin": 0.03, "all methods but RPBE": {"on_each_member's_sign": {"agree": 1, "disagree": 0, "too_close_to_tell": 1}, "on_each_pair's_order": {"agree": 1, "disagree": 0}}, "all methods": {"on_each_member's_sign": {"agree": 0, "disagree": 2}, "on_each_pair's_order": {"agree": 0, "disagree": 0, "too_close_to_tell": 1}}, "HSE06-D3(BJ) against r²SCAN+rVV10": {"on_each_member's_sign": {"agree": 2, "disagree": 0}, "on_each_pair's_order": {"agree": 1, "disagree": 0}, "mean_difference": -0.1, "mean_absolute_difference_as_percent_of_the_mean_size": 42.6, "mean_absolute_difference_in_changes_between_members_as_percent_of_their_mean_size": 88.9}, "rev-vdW-DF2 against r²SCAN+rVV10": {"on_each_member's_sign": {"agree": 1, "disagree": 0, "too_close_to_tell": 1}, "on_each_pair's_order": {"agree": 1, "disagree": 0}, "mean_difference": 0.175, "mean_absolute_difference_as_percent_of_the_mean_size": 74.5, "mean_absolute_difference_in_changes_between_members_as_percent_of_their_mean_size": 33.3}, "RPBE against r²SCAN+rVV10": {"on_each_member's_sign": {"agree": 0, "disagree": 2}, "on_each_pair's_order": {"agree": 0, "disagree": 0, "too_close_to_tell": 1}, "mean_difference": 0.975, "mean_absolute_difference_as_percent_of_the_mean_size": 414.9, "mean_absolute_difference_in_changes_between_members_as_percent_of_their_mean_size": 122.2}}}, {"quantity": "the adsorption energy, in eV", "methods_and_checks": ["Plane-wave PAW DFT on slabs in the DFT code, with no zero-point terms. A learned potential proposed the structures, r²SCAN+rVV10 converged them, and any other method is a single point on those. This sort of step missed our check against measurements. Against 3 measured activation energies of hydrides' and HCl's sticking on Si(001) and Ge(001), with zero-point terms added and the lowest of our mechanisms for each, r²SCAN+rVV10 was off by 0.33 eV on average (98% of their mean size), and too low in each. On the same structures the error was 0.26 eV (77%) in HSE06-D3(BJ), 0.21 eV (62%) in rev-vdW-DF2, 0.19 eV (57%) in RPBE. An apparent activation energy of sticking is only a rough measure of the saddle's energy from the gas. RPBE has no dispersion term, so can put a state that dispersion binds, as it does a large adsorbed molecule, far too high. The methods' agreement is therefore also counted without it."], "members": [{"member": "at neighbouring atoms of two dimers in one row (bare Ge and bare Ge)", "note": "Its own record lists a doubt.", "r²SCAN+rVV10": -0.75, "HSE06-D3(BJ)": -1.07, "rev-vdW-DF2": -0.63, "RPBE": 0.49}, {"member": "at the two atoms of one dimer (bare Ge and bare Ge)", "r²SCAN+rVV10": -0.75, "HSE06-D3(BJ)": -1.07, "rev-vdW-DF2": -0.63, "RPBE": 0.49}], "agreement": {"margin": 0.03, "all methods but RPBE": {"on_each_member's_sign": {"agree": 2, "disagree": 0}, "on_each_pair's_order": {"agree": 0, "disagree": 0, "too_close_to_tell": 1}}, "all methods": {"on_each_member's_sign": {"agree": 0, "disagree": 2}, "on_each_pair's_order": {"agree": 0, "disagree": 0, "too_close_to_tell": 1}}, "HSE06-D3(BJ) against r²SCAN+rVV10": {"on_each_member's_sign": {"agree": 2, "disagree": 0}, "on_each_pair's_order": {"agree": 0, "disagree": 0, "too_close_to_tell": 1}, "mean_difference": -0.32, "mean_absolute_difference_as_percent_of_the_mean_size": 42.7, "mean_absolute_difference_in_changes_between_members_as_percent_of_their_mean_size": null}, "rev-vdW-DF2 against r²SCAN+rVV10": {"on_each_member's_sign": {"agree": 2, "disagree": 0}, "on_each_pair's_order": {"agree": 0, "disagree": 0, "too_close_to_tell": 1}, "mean_difference": 0.12, "mean_absolute_difference_as_percent_of_the_mean_size": 16.0, "mean_absolute_difference_in_changes_between_members_as_percent_of_their_mean_size": null}, "RPBE against r²SCAN+rVV10": {"on_each_member's_sign": {"agree": 0, "disagree": 2}, "on_each_pair's_order": {"agree": 0, "disagree": 0, "too_close_to_tell": 1}, "mean_difference": 1.24, "mean_absolute_difference_as_percent_of_the_mean_size": 165.3, "mean_absolute_difference_in_changes_between_members_as_percent_of_their_mean_size": null}}}, {"quantity": "the reaction energy, in eV", "methods_and_checks": ["Plane-wave PAW DFT on slabs in the DFT code, with no zero-point terms. A learned potential proposed the structures, r²SCAN+rVV10 converged them, and any other method is a single point on those. This sort of step missed our check against measurements. Against 3 measured activation energies of hydrides' and HCl's sticking on Si(001) and Ge(001), with zero-point terms added and the lowest of our mechanisms for each, r²SCAN+rVV10 was off by 0.33 eV on average (98% of their mean size), and too low in each. On the same structures the error was 0.26 eV (77%) in HSE06-D3(BJ), 0.21 eV (62%) in rev-vdW-DF2, 0.19 eV (57%) in RPBE. An apparent activation energy of sticking is only a rough measure of the saddle's energy from the gas. RPBE has no dispersion term, so can put a state that dispersion binds, as it does a large adsorbed molecule, far too high. The methods' agreement is therefore also counted without it."], "members": [{"member": "at neighbouring atoms of two dimers in one row (bare Ge and bare Ge)", "note": "Its own record lists a doubt. In RPBE another of its products lies lower.", "r²SCAN+rVV10": -1.85, "HSE06-D3(BJ)": -2.07, "rev-vdW-DF2": -1.47, "RPBE": -0.48}, {"member": "at the two atoms of one dimer (bare Ge and bare Ge)", "r²SCAN+rVV10": -2.05, "HSE06-D3(BJ)": -2.31, "rev-vdW-DF2": -1.65, "RPBE": -0.69}], "agreement": {"margin": 0.03, "all methods but RPBE": {"on_each_member's_sign": {"agree": 2, "disagree": 0}, "on_each_pair's_order": {"agree": 1, "disagree": 0}}, "all methods": {"on_each_member's_sign": {"agree": 2, "disagree": 0}, "on_each_pair's_order": {"agree": 1, "disagree": 0}}, "HSE06-D3(BJ) against r²SCAN+rVV10": {"on_each_member's_sign": {"agree": 2, "disagree": 0}, "on_each_pair's_order": {"agree": 1, "disagree": 0}, "mean_difference": -0.24, "mean_absolute_difference_as_percent_of_the_mean_size": 12.3, "mean_absolute_difference_in_changes_between_members_as_percent_of_their_mean_size": 20.0}, "rev-vdW-DF2 against r²SCAN+rVV10": {"on_each_member's_sign": {"agree": 2, "disagree": 0}, "on_each_pair's_order": {"agree": 1, "disagree": 0}, "mean_difference": 0.39, "mean_absolute_difference_as_percent_of_the_mean_size": 20.0, "mean_absolute_difference_in_changes_between_members_as_percent_of_their_mean_size": 10.0}, "RPBE against r²SCAN+rVV10": {"on_each_member's_sign": {"agree": 2, "disagree": 0}, "on_each_pair's_order": {"agree": 1, "disagree": 0}, "mean_difference": 1.36, "mean_absolute_difference_as_percent_of_the_mean_size": 70.0, "mean_absolute_difference_in_changes_between_members_as_percent_of_their_mean_size": 5.0}}}]}